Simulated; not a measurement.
{"formula": "Cs2YbCl4", "space_group": "I4/mmm", "property": "large polarons", "method": {"name": "r²SCAN+rVV10, by Fröhlich's model and Feynman's solution of it, from the band masses, the Born charges and the vibrations at Γ, with the response to a field in r²SCAN", "program": "dft", "known_error": "In our tests on six simple semiconductors and halides, the electrons' coupling lay within 20% of the value that follows from measurements in five (listed by Devreese, arXiv:cond-mat/0004497) and was half of it in CuCl (whose measured phonon we took from memory), and holes, edges of d or f bands and compounds of Pb, Bi or Po weren't tested."}, "notes": ["Masses are in electron masses, at the polar phonons' energy from each band edge, and α is the Fröhlich coupling. The model leaves out short-range forces, which can trap a carrier whatever its α.", "The remaining notes are on the crystal's structure and ground state.", "r²SCAN binds trivalent Yb too weakly, by about 0.6 eV for each Yb atom beyond its usual error, and divalent YbCl₂ by 0.4, in our tests against measurement.", "r²SCAN puts ytterbium's filled 4f states too high, so the real gap may be much wider than r²SCAN's.", "The ground state's two gaps alone don't show whether spin–orbit coupling has inverted the bands.", "With spin–orbit coupling a gap in r²SCAN+rVV10 is usually too narrow, unless the bands are inverted, so it needn't be nearer the real one than the gap without."], "caution": "Some of these results are doubtful; see the notes after them.", "values": {"electron_frohlich_coupling": 3.99, "electron_polaron_binding_meV": 73, "electron_polaron_mass_m_e": 1.1, "hole_frohlich_coupling": 25.3, "hole_polaron_binding_meV": null, "hole_polaron_mass_m_e": null, "mean_longitudinal_polar_phonon_meV": 17}, "structure": {"cell": {"a": 5.325, "c": 17.134}, "sites": [["Cs", "4e", 0, 0, 0.3571], ["Yb", "2a", 0, 0, 0], ["Cl", "4c", 0, 0.5, 0], ["Cl", "4e", 0, 0, 0.1585]], "relaxed_in": "r²SCAN+rVV10", "starting_structure": "a calculated one from the Materials Project"}, "ground_state": {"method": "r²SCAN+rVV10", "program": "dft", "energy_above_hull_meV_per_atom": 6, "magnetic_order": "none"}, "notes_on_the_results": {"notes": ["ε∞ is 2.86 and ε₀ is 7.45, and 1/ε∞ − 1/ε₀, as a mean over directions, is 0.213. The longitudinal polar modes that screen most lie between 10 and 34 meV. One mean stands for them only roughly.", "Electrons, at Γ: the conductivity mass is 0.42, and α uses ⟨√m⟩² = 0.42. Summed over the polar modes, α is 3.99, and with a mean phonon of 17 meV the length √(ħ/2mω) is 22.9 Å. The polaron is bound by 72.6 meV, and its mass is 1.1.", "Holes, at Γ: the conductivity mass is 27, and α uses ⟨√m⟩² = 18, over 3 bands. Summed over the polar modes, α is 25.27, and with a mean phonon of 17 meV the length √(ħ/2mω) is 3.5 Å. The polaron is bound by 1230 meV, and its mass is 270000. With the band's anisotropy, the coupling adds to the polaron's mass, to first order, as α = 30.16 would in a round band. The bands' mixing, which is left out, would make the polaron heavier. By direction and band, the masses run from about 4.0 to 100 or more, so one mass stands for them only roughly. The polaron's binding and mass count as no value, since so strongly coupled a carrier may well trap itself and hop, which a large polaron's model doesn't describe. Many carriers would lie further from the edge than the band was followed, so the conductivity mass and the polaron's mass are rough.", "A semilocal functional puts the filled 4f levels of Yb too high, which tends to make the screening too strong. A hole in those levels may really stay on one atom, which the model leaves out.", "Each band within 0.12 eV of an edge is calculated out to 0.4 Å⁻¹ from it, and interpolated smoothly between the calculated directions. The conductivity mass is from the carriers' mean squared speed in those bands, by Boltzmann's weights. Their kT is set to two fifths of the phonons' energy, so that a parabolic band's current would be carried at that energy.", "For the coupling and the range of masses, a band is taken as a parabola in each direction, which understates α and the polaron's mass where it flattens further out. Where it doesn't reach the phonons' energy, the parabola is fitted where it comes nearest to that, and is rough. In the coupling, a split-off band counts by its Boltzmann factor at 300 K, or is left out if it's over 0.04 eV away and flat in some direction. A polaron's mass is the conductivity mass times the factor that Feynman's whole solution gives for the ellipsoid that best fits its band.", "With so narrow a calculated gap, ε∞ and a light band's mass can be far off, and the polarons' values with them.", "Spin–orbit coupling more than halves the gap in r²SCAN+rVV10, so these values, which leave it out, may be far off."]}, "run_times": {"this_property": ["r²SCAN+rVV10 finite-difference Γ-point phonons with their ground state (7 atoms, 147 k-points): 3.7 min on 16 vCPUs (AMD EPYC).", "r²SCAN DFPT permittivity and Born charges with their ground state (7 atoms, 147 k-points, 256-point k-mesh for the field's response in a reduced basis, 576-point k-mesh for the sum of the electric susceptibility): 2.6 min on 16 vCPUs (AMD EPYC).", "r²SCAN+rVV10 single point with band energies (7 atoms, 100 k-points, bands at 49 k-points): 17 s on 4 vCPUs (AMD EPYC).", "Together these used 1.7 vCPU-hours."]}}